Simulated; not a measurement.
{"formula": "Cs3Cr2SnCl9", "space_group": "C2", "property": "relaxed structure and formation energy", "method": {"name": "r²SCAN+U+rVV10 (U = 1 eV on Cr)", "program": "dft", "known_error": "On oxides and halides with a U in our tests, it missed measured formation enthalpies by 0.03 eV per atom and volumes by 2% on average. Its competing phases and elements may have used any of our builds. Put on one zero, their energies agreed within 0.13 meV per atom in nine of ten, but about one magnetic run in fifty ended in another state."}, "notes": ["A learned potential took the relaxation's first steps, and DFT finished it. No distortion of lower symmetry was looked for, except any that an order of spins or orbitals brings, so the crystal may be unstable against one.", "The values with spin–orbit coupling rest on a further run, with no atom moved and the spins started along c. All the others leave it out.", "The hull is built from a list of measured and predicted phases of these elements, in the same method. Most of those were relaxed by a learned potential and then loosely by DFT, which in a few left the potential's cell as it was.", "The energies of the metals with a U, and of O₂, F₂ and Cl₂, each have a shift that is fitted to measured formation enthalpies.", "A label such as Cs1 counts that element's sites, in the structure's order.", "The formation energy is relative to bcc Cs, Cr's fitted energy, grey Sn and Cl₂'s fitted energy.", "Our list of phases has no other structure of this formula, so none was compared.", "In our tests on five chlorides and bromides, the gap in r²SCAN with a U was up to 1.5 eV too narrow.", "r²SCAN+U+rVV10 can choose the wrong magnetic order, or give one to a crystal that really has none.", "With a U, an order of the d orbitals can distort a crystal far more than it really does."], "caution": "Some of these results are doubtful; see the notes after them.", "structure": {"cell": {"a": 12.617, "b": 7.442, "c": 9.093, "beta": 92.01}, "sites": [["Cs", "2a", 0, 0, 0], ["Cs", "4c", 0.1671, 0.4988, 0.6693], ["Cr", "4c", 0.165, 0.5001, 0.153], ["Sn", "2b", 0, 0.0014, 0.5], ["Cl", "2a", 0, 0.5047, 0], ["Cl", "4c", 0.0818, 0.7538, 0.3355], ["Cl", "4c", 0.0904, 0.2756, 0.3046], ["Cl", "4c", 0.179, 0.0009, 0.6848], ["Cl", "4c", 0.2417, 0.7308, 0.008]], "relaxed_in": "r²SCAN+U+rVV10 (U = 1 eV on Cr)", "before_relaxation": {"source": "a calculated one from the Alexandria database", "space_group": "P-3m1", "cell": {"a": 7.403, "c": 9.119}, "sites": [["Cs", "1a", 0, 0, 0], ["Cs", "2d", "1/3", "2/3", 0.3303], ["Cr", "2d", "1/3", "2/3", 0.8473], ["Sn", "1b", 0, 0, 0.5], ["Cl", "3e", 0.5, 0, 0], ["Cl", "6i", 0.1764, 0.8236, 0.6834]]}}, "values": {"formation_energy_eV_per_atom": -1.742, "energy_above_hull_meV_per_atom": 21, "band_gap_eV": 0.72, "gap_is_direct": true, "least_direct_gap_eV": 0.72, "density_g_per_cm3": 3.66, "volume_Å3_per_atom": 28.44, "magnetic_order": "ferromagnetic", "kind_of_order_is_decided_in_this_method": false, "net_moment_μB_per_formula_unit": 8.0, "formation_energy_with_spin_orbit_eV_per_atom": -1.74, "band_gap_with_spin_orbit_eV": 0.72, "dimensions_of_bonding": 3, "is_polar": true, "nearest_neighbours_Å": {"Cr–Cl": 2.38, "Sn–Cl": 2.61, "Cs–Cl": 3.6}, "neighbours": {"Cs1": "12 Cl at 3.60 to 3.76 Å [CsCl₁₂ cuboctahedron]", "Cs2": "12 Cl at 3.63 to 3.82 Å [CsCl₁₂ cuboctahedron]", "Cr": "6 Cl at 2.38 to 2.77 Å [CrCl₆ octahedron, uneven bonds, angles 87 to 94°]", "Sn": "6 Cl (2 at 2.61, 2 at 2.77 and 2 at 2.96 Å) [SnCl₆ octahedron, uneven bonds]", "Cl1": "2 Cr at 2.46 Å (178° apart) and 4 Cs (1 at 3.69, 2 at 3.73 and 1 at 3.76 Å)", "Cl2": "1 Sn at 2.61 Å, 1 Cr at 2.75 Å (Sn–Cl–Cr 178°) and 4 Cs at 3.66 to 3.71 Å", "Cl3 and Cl4": "1 Cr at 2.38 to 2.42 Å, 1 Sn at 2.77 to 2.96 Å (Cr–Cl–Sn 178 to 180°) and 4 Cs at 3.60 to 3.82 Å", "Cl5": "2 Cr at 2.39 and 2.77 Å (178° apart) and 4 Cs at 3.63 to 3.70 Å"}, "lowest_mixture_of_other_formulas": [{"formula": "Cs3Cr2Cl9", "space_group": "P6_3/mmc", "share_of_atoms": 0.933, "formation_energy_eV_per_atom": -1.889, "structure_is_from": "the Materials Project"}, {"formula": "Sn", "share_of_atoms": 0.067}], "energy_above_that_mixture_meV_per_atom": 21}, "notes_on_the_results": {"notes": ["The crystal's relaxation began in space group P-3m1 with 15 atoms in the primitive cell, and didn't keep that symmetry.", "Through its 6 Cl, Cr shares corners with 3 Cr (Cr–Cl–Cr 178°) and 3 Sn. Through its 6 Cl, Sn shares corners with 6 Cr. That count leaves out Cs.", "The magnetic order is undecided, since the lowest states are too close to rank with confidence.", "Occupations of the d shells' natural orbitals, out of 1 for each spin, with U = 1 eV on Cr: Cr, majority 0.99 × 3, 0.94, 0.31 and minority 0.16, 0.08, 0.05, 0.04 × 2.", "The electrons with a U may settle in several states, and this is the lowest that a search found in this cell. The orbitals with a U have less symmetry than the starting structure, and the atoms were free to follow.", "The band gap is direct, at the zone-boundary point k = (1, 0, −0.5). Both edges of the gap belong to the majority spin. Here k is in the reciprocal axes of the conventional cell."]}, "run_times": {"relaxation_and_ground_state": ["The learned potential PET-OMat, first guess at the structure, which DFT may not use (15 atoms): 15 s on 4 vCPUs (Intel Xeon).", "r²SCAN+U+rVV10 single point, 6 runs (15 atoms, 18 k-points, spin-polarised): 12 to 53 s each on 4 vCPUs (Intel Xeon), summing to 4.0 min.", "r²SCAN+U+rVV10 single point, 39 runs (spin-polarised): from 10 s (15 atoms, 30 k-points) to 2.4 min (30 atoms, 144 k-points) on 16 vCPUs, summing to 22 min.", "r²SCAN+U+rVV10 search for the lowest filling of the orbitals, 3 runs (spin-polarised, light settings): from 44 s to 9.0 min (both of those: 15 atoms, 9 k-points) on 4 vCPUs (Intel Xeon), summing to 11 min.", "r²SCAN+U+rVV10 relaxation, 8 runs (spin-polarised): from 36 s (15 atoms, 48 k-points, 7 steps) to 94 s (30 atoms, 24 k-points, 8 steps) on 16 vCPUs (Intel Xeon), summing to 9.1 min.", "r²SCAN+U+rVV10 single point with band energies, 4 runs (15 atoms, spin-polarised): from 17 s (36 k-points, bands at 18 k-points) to 61 s (84 k-points, bands at 106 k-points) on 16 vCPUs (Intel Xeon), summing to 2.1 min.", "r²SCAN+U+rVV10+SOC single point with band energies (15 atoms, 36 k-points, bands at 18 k-points): 44 s on 16 vCPUs (Intel Xeon).", "Together these used 10 vCPU-hours."]}}